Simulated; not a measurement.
{"material": "amorphous Hf₈₀Zr₂₀ oxynitride with 50% N", "nominal_atomic_percent": {"Hf": 30.77, "N": 30.77, "O": 30.77, "Zr": 7.69}, "how_its_cells_were_made": "The learned potential PET-MAD-S 1.6 cooled 6 melts of about 104 atoms (starting temperature 4100 to 4500 K) at 97 to 290 K/ps, with its pressure corrected to DFT's, to 45% of their starting temperature, and then to 300 K in a few ps. VASP, in r²SCAN+rVV10 without spin, then relaxed each glass's atoms and volume at 0 K. Springs kept the hot anions from pairing. So fast a quench leaves more disorder than a real glass has, and the composition may really crystallise or unmix.", "cell": "Number 5 of 6. One cell's values scatter about the glass's.", "atoms_in_the_cell": {"Hf": 32, "N": 32, "O": 32, "Zr": 8}, "structure": {"method": "A learned potential's quench, last relaxed in r²SCAN+rVV10 by our DFT code.", "cubic_cell_side_angstrom": 10.967, "positions_angstrom": {"Hf": [[3.2, 3.01, 5.55], [5.3, 7.87, 4.74], [5.56, 1.67, 1.06], [1.31, 7.93, 9.46], [3.15, 0.21, 8.69], [10.21, 10.05, 7.6], [2.13, 3.28, 2.15], [5.23, 0.19, 6.02], [10.36, 1.95, 2.4], [10.52, 5.72, 2.71], [9.16, 7.79, 10.26], [8.28, 2.23, 6.69], [1.99, 9.51, 6.13], [10.65, 7.21, 6.18], [8.05, 10.37, 1.59], [3.26, 5.57, 10.5], [2.34, 7.61, 1.81], [6.0, 6.89, 10.37], [5.63, 4.85, 6.35], [7.94, 4.36, 0.93], [2.82, 0.31, 3.0], [8.67, 1.72, 10.3], [1.45, 5.06, 8.02], [7.87, 7.22, 2.12], [7.44, 7.93, 7.35], [4.17, 7.89, 7.79], [8.16, 5.72, 4.76], [5.85, 2.88, 8.86], [2.58, 6.18, 4.61], [0.04, 5.04, 10.8], [10.83, 9.29, 3.68], [4.19, 9.41, 0.07]], "N": [[9.62, 2.5, 4.24], [0.72, 8.48, 7.5], [3.73, 9.83, 7.16], [7.24, 3.99, 5.3], [10.25, 5.49, 4.73], [8.48, 4.99, 2.83], [1.45, 6.6, 0.19], [7.76, 8.52, 0.48], [0.17, 3.81, 1.58], [10.78, 6.06, 8.85], [1.62, 5.99, 2.87], [7.57, 1.6, 8.53], [5.65, 6.87, 6.8], [5.49, 8.69, 9.3], [1.75, 3.21, 4.13], [8.78, 6.43, 6.74], [4.96, 1.08, 8.06], [9.71, 9.18, 5.73], [6.53, 5.89, 1.09], [7.12, 1.13, 5.3], [10.04, 3.54, 7.26], [2.74, 6.57, 8.59], [9.44, 6.17, 0.68], [4.81, 0.32, 10.57], [4.13, 7.26, 0.48], [2.45, 9.6, 10.01], [10.25, 0.7, 9.44], [1.35, 0.16, 7.33], [1.31, 1.18, 1.85], [5.44, 9.8, 4.6], [6.53, 2.99, 10.77], [4.18, 4.76, 4.8]], "O": [[3.79, 1.21, 4.92], [5.07, 5.32, 9.58], [3.48, 9.71, 1.96], [9.24, 3.82, 10.18], [9.81, 0.43, 0.97], [3.59, 4.45, 1.26], [1.34, 5.7, 6.15], [10.75, 9.04, 10.3], [3.96, 7.13, 3.26], [9.3, 10.65, 3.34], [3.83, 1.88, 2.14], [6.45, 6.45, 3.66], [9.7, 7.63, 3.07], [1.52, 10.48, 4.36], [6.74, 0.76, 2.41], [8.56, 2.48, 1.6], [7.37, 8.0, 5.29], [3.39, 7.75, 5.75], [1.03, 7.97, 4.77], [7.73, 6.64, 9.2], [6.79, 9.96, 7.02], [1.77, 4.18, 9.83], [7.4, 0.23, 10.82], [1.72, 3.19, 6.95], [7.09, 4.1, 7.85], [8.7, 9.05, 8.59], [7.35, 9.04, 2.96], [4.44, 3.6, 7.28], [0.9, 9.06, 1.97], [1.79, 1.37, 9.72], [6.06, 3.49, 2.47], [9.78, 0.92, 6.81]], "Zr": [[8.97, 5.01, 8.24], [0.43, 1.78, 8.08], [7.52, 2.6, 3.7], [7.77, 10.0, 4.79], [5.1, 5.32, 2.47], [0.66, 0.01, 10.91], [6.37, 10.74, 9.03], [10.96, 3.66, 5.3]]}}, "density": {"method": "The volume that VASP's r²SCAN+rVV10 gave after the learned potential's quench.", "known_error": "It was 4% from the measured density (root mean square) in 45 oxide glasses and dense films.", "g_per_cm3": 9.32}, "thermal_conductivity": {"method": "Calculated by the harmonic theory of Allen and Feldman, in r²SCAN+rVV10 without spin, by our plane-wave PAW DFT code. That relaxed the cell's atoms again at its volume, to 0.003 eV/Å, and found its force constants by perturbation theory, at 500 eV and Γ. They were interpolated to 4×4×4 wavevectors, with the long-ranged forces of the Born charges. A mode's diffusivity sums its couplings to the others by the heat flux, and we gave that sum's delta function a Gaussian's standard deviation of 1.1 meV, which is four spacings of the lower half of the modes. The modes have Bose–Einstein statistics, and the structure is frozen at every temperature. Anharmonicity, the long free paths of sound waves, any electrons' heat and a film's interfaces are left out.", "known_error": "It usually reads low, and it failed its check on films. For about 55 bulk oxide glasses at room temperature, it gave a median 0.8 of the measured value, and 0.65 to 1.1 for eight in ten. About a quarter of those were measured as diffusivities, which we multiplied by our own heat capacities. For 19 oxide and nitride films the median was 0.8 too, but that range was 0.5 to 1.6, and it predicted the changes between one laboratory's films no better than assuming none. In–Zn and In–Ga–Zn oxides read 0.45 to 0.75, and no oxide of Hf or Zr could be checked. Other temperatures are nearly unchecked, and the cold values can be much lower still, as Si₃N₄'s was at 100 K.", "at_300_k_w_per_m_k": 0.789, "along_x_y_and_z_at_300_k_w_per_m_k": [0.826, 0.718, 0.824], "by_temperature_w_per_m_k": {"100 K": 0.387, "150 K": 0.53, "200 K": 0.644, "250 K": 0.728, "300 K": 0.789, "400 K": 0.867, "500 K": 0.91, "600 K": 0.936}}, "dielectric_response": {"method": "Perturbation theory in r²SCAN+rVV10 by our DFT code, on a shifted 2×2×2 mesh, with the ions' part from the harmonic modes at Γ. One soft mode can dominate that part in a cell.", "known_error": "These weren't themselves checked against measurements. In 356 oxide cells both constants were a median 2% above those of a method in VASP, whose static constant erred by about 25% against measured oxides. That one was 1.6 to 1.8 times too high for five of nine films with much La or Zr, and only 0.4 to 0.6 of the four highest measured constants, those of Nb₂O₅, SrTa₂O₆, LaLuO₃ and a bismuth borate.", "electronic_dielectric_constant": 6.25, "static_dielectric_constant": 29.3, "mean_born_charges_e": {"Hf": 4.84, "N": -3.35, "O": -2.77, "Zr": 5.11}}, "notes_on_the_results": {"remarks": ["3 of the 6 melts showed Bragg peaks at first, and ended amorphous only when cooled again, faster."]}, "run_times": ["r²SCAN+rVV10 relaxation, perturbation theory with a field and Allen–Feldman sums in our DFT code (104 atoms): 1,091 s on 16 vCPUs (AMD EPYC)."]}